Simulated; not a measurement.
{"material": "amorphous Si₄₈H₂₉N₂₃ at 2.464 g/cm³", "nominal_atomic_percent": {"H": 29.0, "N": 23.0, "Si": 48.0}, "how_its_cells_were_made": "Learned potentials (NEPs) cooled 6 melts of about 126 atoms (starting temperature 3000 to 3500 K) at 6.8 to 27 K/ps, at the stated density. Of several coolings of each, the amorphous one of lowest energy was annealed by the learned potential PET-MAD. The amorphous ones were 6 from NEP89. VASP, in r²SCAN+rVV10 without spin, then relaxed each glass's atoms at 0 K. Springs hindered gas molecules from forming while it was hot. The density is an input. So fast a quench leaves far more dangling bonds than a real film has, and the composition may really crystallise or unmix.", "cell": "Number 1 of 6. One cell's values scatter about the glass's.", "atoms_in_the_cell": {"H": 37, "N": 29, "Si": 61}, "structure": {"method": "A learned potential's quench, last relaxed in r²SCAN+rVV10 by our DFT code.", "cubic_cell_side_angstrom": 11.327, "positions_angstrom": {"H": [[10.19, 3.95, 9.58], [0.91, 4.32, 7.51], [9.61, 5.3, 7.87], [3.06, 9.9, 5.67], [3.93, 9.44, 3.62], [6.02, 6.9, 2.68], [4.95, 9.06, 0.73], [10.12, 9.31, 10.55], [9.77, 4.79, 3.54], [5.92, 9.73, 10.03], [7.85, 0.32, 3.82], [7.83, 3.22, 8.03], [10.19, 9.38, 7.91], [6.49, 7.99, 4.89], [8.29, 3.86, 10.63], [3.62, 11.0, 1.47], [0.31, 7.98, 0.31], [4.95, 6.48, 4.62], [4.68, 10.84, 10.62], [7.15, 7.93, 0.86], [0.4, 7.85, 9.1], [5.35, 7.47, 9.91], [3.01, 5.89, 8.42], [3.15, 10.93, 9.31], [0.65, 5.14, 2.75], [8.99, 2.5, 9.31], [8.06, 7.05, 3.12], [0.1, 2.55, 0.19], [2.15, 0.37, 7.41], [8.7, 6.38, 1.46], [1.01, 2.72, 5.75], [1.6, 1.27, 1.58], [8.84, 8.95, 4.44], [0.58, 2.1, 8.51], [2.65, 6.1, 6.54], [4.65, 4.63, 3.17], [10.41, 8.42, 5.92]], "N": [[2.66, 6.08, 3.82], [9.47, 0.33, 2.25], [4.34, 7.68, 9.88], [7.7, 10.4, 0.41], [10.73, 7.22, 3.57], [3.45, 6.98, 1.18], [9.98, 3.27, 6.64], [6.77, 9.44, 2.88], [7.59, 1.82, 0.82], [10.02, 0.65, 7.83], [8.93, 6.49, 5.4], [7.58, 0.31, 9.38], [9.44, 8.82, 1.77], [0.59, 10.57, 9.33], [0.63, 10.46, 6.38], [1.56, 0.88, 4.16], [2.47, 8.83, 8.0], [4.21, 8.47, 3.52], [10.2, 0.97, 4.96], [0.47, 5.27, 5.3], [1.43, 8.03, 5.29], [1.68, 8.44, 2.5], [8.16, 8.89, 9.23], [2.43, 9.16, 11.01], [9.84, 0.56, 10.77], [11.02, 2.6, 2.77], [2.52, 3.28, 2.78], [0.29, 10.39, 0.97], [11.17, 9.99, 3.76]], "Si": [[8.63, 0.49, 0.73], [3.44, 0.85, 6.9], [9.09, 7.56, 4.03], [9.67, 1.69, 3.43], [3.06, 7.44, 2.8], [1.56, 3.05, 9.1], [5.59, 4.74, 10.23], [1.83, 6.35, 5.34], [7.8, 8.66, 7.5], [2.98, 2.16, 10.77], [9.54, 1.62, 6.44], [8.8, 7.36, 9.91], [7.3, 4.9, 2.16], [4.22, 0.44, 0.34], [3.48, 3.0, 7.73], [4.23, 8.53, 8.19], [3.21, 0.72, 4.61], [6.83, 10.41, 6.25], [6.24, 1.04, 8.59], [10.75, 6.82, 8.65], [10.4, 10.22, 2.23], [5.66, 5.79, 5.71], [3.85, 8.3, 0.13], [11.02, 5.53, 3.77], [5.42, 4.09, 1.13], [0.23, 3.86, 6.29], [9.7, 7.28, 0.8], [7.22, 5.8, 9.03], [8.33, 3.44, 0.73], [4.32, 3.93, 5.83], [7.33, 10.11, 10.1], [7.73, 9.12, 1.52], [9.13, 1.05, 9.28], [1.24, 8.97, 0.92], [2.14, 9.87, 9.42], [1.33, 2.01, 2.83], [5.96, 2.49, 4.97], [5.13, 1.05, 3.38], [5.88, 8.1, 3.54], [11.01, 10.59, 7.82], [0.05, 5.55, 0.59], [4.92, 2.7, 9.49], [2.38, 5.76, 0.41], [10.89, 10.55, 10.73], [3.62, 5.92, 9.76], [1.91, 9.26, 6.39], [7.22, 1.37, 6.53], [9.62, 7.44, 6.69], [5.87, 1.82, 1.22], [0.05, 4.84, 9.7], [7.85, 5.11, 5.44], [0.23, 11.25, 4.87], [8.63, 4.28, 7.39], [0.57, 8.44, 3.82], [6.01, 7.14, 7.49], [10.66, 3.36, 1.19], [7.83, 3.38, 3.82], [6.68, 10.76, 3.97], [5.01, 10.66, 7.64], [3.13, 3.71, 1.15], [3.32, 4.45, 3.81]]}}, "density": {"method": "It's an input.", "g_per_cm3": 2.46}, "pressure": {"method": "The static pressure at that density, in r²SCAN+rVV10 by our DFT code.", "known_error": "It was within 1.5 GPa of VASP's in 19 films. It depends on the quench, and isn't a prediction of a deposited film's stress.", "gpa": 4.9}, "thermal_conductivity": {"method": "Calculated by the harmonic theory of Allen and Feldman, in r²SCAN+rVV10 without spin, by our plane-wave PAW DFT code. That relaxed the cell's atoms again at its volume, to 0.003 eV/Å, and found its force constants by perturbation theory, at 500 eV and the k-point (¼, ¼, ¼). They were interpolated to 4×4×4 wavevectors. The long-ranged forces of the Born charges are left out in this cell, where the filled and empty levels at that k-point, which may be a defect's, lie within 0.5 eV, and the levels there are smeared by 0.05 eV. A mode's diffusivity sums its couplings to the others by the heat flux, and we gave that sum's delta function a Gaussian's standard deviation of 1.4 meV, which is four spacings of the lower half of the modes. The modes have Bose–Einstein statistics, and the structure is frozen at every temperature. Anharmonicity, the long free paths of sound waves, any electrons' heat and a film's interfaces are left out.", "known_error": "It failed its check, and can read far too low. For 17 films of silicon nitride, silicon and carbon at room temperature, it gave a median 0.7 of the measured value, and 0.4 to 1.0 for eight in ten. It told them apart no better than one constant does. Hydrogenated silicon came out at a third of the measured value, and a bulk diamond-like carbon at under a tenth. Three carbon films read 0.8 to 1.5 at room temperature, and 0.4 to 0.9 at 100 K.", "cautions": ["Some of these results are doubtful; see the notes after them."], "at_300_k_w_per_m_k": 0.806, "along_x_y_and_z_at_300_k_w_per_m_k": [0.74, 0.746, 0.932], "by_temperature_w_per_m_k": {"100 K": 0.407, "150 K": 0.571, "200 K": 0.679, "250 K": 0.754, "300 K": 0.806, "400 K": 0.872, "500 K": 0.91, "600 K": 0.934}, "notes_on_the_results": {"cautions": ["In this cell, halving or doubling the Gaussian changes the value at 100 K by 15%."]}}, "run_times": ["r²SCAN+rVV10 relaxation, perturbation theory and Allen–Feldman sums in our DFT code (127 atoms): 778 s on 16 vCPUs (AMD EPYC)."]}